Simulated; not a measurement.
{"formula": "YGaO3", "space_group": "C2/c", "property": "relaxed structure and formation energy", "method": {"name": "r²SCAN", "program": "dft", "known_error": "On oxides and halides in our tests, it missed measured formation enthalpies by 0.07 eV per atom and volumes by 1% on average. Its competing phases and elements may have used any of our builds. Put on one zero, their energies agreed within 0.13 meV per atom in nine of ten, but about one magnetic run in fifty ended in another state."}, "notes": ["A learned potential took the relaxation's first steps, and DFT finished it. No distortion of lower symmetry was looked for, except any that an order of spins or orbitals brings, so the crystal may be unstable against one.", "The hull is built from a list of measured and predicted phases of these elements, in the same method. Most of those were relaxed by a learned potential and then loosely by DFT, which in a few left the potential's cell as it was.", "In our tests the cohesive energies of 22 transition metals missed by 0.4 eV per atom on average, and a compound carries its elements' errors in proportion.", "A label such as Y1 counts that element's sites, in the structure's order.", "The formation energy is relative to hcp Y (ferromagnetic in r²SCAN, unlike the real metal; the moments lower that metal by about 40 meV per Y atom), α-Ga and O₂ molecules.", "Another structure of this formula, one from the Materials Project in space group P6_3cm, lies 17 meV per atom below the crystal.", "The gap in r²SCAN is typically 20 to 30% too narrow, by our tests."], "values": {"formation_energy_eV_per_atom": -2.975, "energy_above_hull_meV_per_atom": 55, "cohesive_energy_eV_per_atom": 6.07, "band_gap_eV": 4.03, "gap_is_direct": false, "least_direct_gap_eV": 4.2, "density_g_per_cm3": 5.15, "volume_Å3_per_atom": 13.32, "magnetic_order": "none", "dimensions_of_bonding": 3, "is_polar": false, "nearest_neighbours_Å": {"Ga–O": 1.81, "Y–O": 2.17}, "neighbours": {"Y1": "6 O (2 at 2.17, 2 at 2.26 and 2 at 2.35 Å) [YO₆ octahedron, angles 74 to 98°]", "Y2": "6 O (2 at 2.23, 2 at 2.32 and 2 at 2.40 Å) [YO₆ octahedron, angles 72 to 114°; 2 more O at 3.17 Å]", "Ga": "4 O at 1.81 to 1.89 Å [GaO₄ tetrahedron, angles 101 to 117°]", "O1": "1 Ga at 1.84 Å and 3 Y (1 at 2.26, 1 at 2.35 and 1 at 2.40 Å)", "O2": "1 Ga at 1.81 Å and 2 Y at 2.17 and 2.23 Å", "O3": "2 Ga at 1.88 and 1.89 Å (124° apart) and 1 Y at 2.32 Å"}, "shortest_distances_of_other_pairs_Å": {"Ga–Ga": 3.33, "Y–Y": 3.37, "Y–Ga": 3.39}, "lowest_mixture_of_other_formulas": [{"formula": "Y3Ga5O12", "space_group": "Ia-3d", "share_of_atoms": 0.8, "formation_energy_eV_per_atom": -2.82, "structure_is_from": "the Materials Project"}, {"formula": "Y2O3", "space_group": "Ia-3", "share_of_atoms": 0.2, "formation_energy_eV_per_atom": -3.871, "structure_is_from": "the Materials Project"}], "energy_above_that_mixture_meV_per_atom": 55}, "structure": {"cell": {"a": 10.177, "b": 9.454, "c": 5.655, "beta": 101.61}, "sites": [["Y", "4e", 0, 0.0973, 0.25], ["Y", "4e", 0, 0.6925, 0.25], ["Ga", "8f", 0.2041, 0.4068, 0.2843], ["O", "8f", 0.1115, 0.1013, 0.6377], ["O", "8f", 0.1196, 0.258, 0.1169], ["O", "8f", 0.1442, 0.4416, 0.5726]], "relaxed_in": "r²SCAN", "before_relaxation": {"source": "a calculated one from the Alexandria database", "space_group": "C2/c", "cell": {"a": 10.251, "b": 9.618, "c": 5.71, "beta": 101.37}, "sites": [["Y", "4e", 0, 0.0982, 0.25], ["Y", "4e", 0, 0.6957, 0.25], ["Ga", "8f", 0.203, 0.4077, 0.2878], ["O", "8f", 0.1114, 0.0999, 0.637], ["O", "8f", 0.1185, 0.2604, 0.1185], ["O", "8f", 0.1448, 0.4391, 0.5806]]}}, "notes_on_the_results": {"notes": ["Through its 6 O, Y1 shares edges with 5 Y, and corners with 6 Ga. Through its 6 O, Y2 shares edges with 3 Y, and corners with 8 Ga. Through its 4 O, Ga shares corners with 7 Y and 2 Ga (Ga–O–Ga 124°).", "Another structure of this formula, one built by analogy in space group Pnma, lies 24 meV per atom below the crystal. That structure has a formation energy of −3.000 eV per atom and 11.0 Å³ per atom, and is listed with 20 atoms in its primitive cell. On its own mesh of k-points, that structure's gap is 4.8 eV in r²SCAN.", "No moments survive from a start with parallel spins.", "The band gap is indirect, from the zone-boundary point k = (1, 0, 0) to Γ. The least direct gap lies at Γ. Here k is in the reciprocal axes of the conventional cell."]}, "run_times": {"relaxation_and_ground_state": ["The learned potential PET-MAD, first guess at the structure, which DFT may not use (20 atoms): 10 s on 4 vCPUs (AMD EPYC).", "r²SCAN single point (20 atoms, 36 k-points, spin-polarised): 18 s on 4 vCPUs (AMD EPYC).", "r²SCAN single point (20 atoms, 144 k-points): 10 s on 16 vCPUs (AMD EPYC).", "r²SCAN relaxation (20 atoms, 36 k-points, 5 steps): 7 s on 16 vCPUs (AMD EPYC).", "r²SCAN single point with band energies (20 atoms, 36 k-points, bands at 87 k-points): 12 s on 16 vCPUs (AMD EPYC).", "r²SCAN single point with band energies (20 atoms, 36 k-points, bands at 10 k-points): 14 s on 4 vCPUs (AMD EPYC).", "Together these used 11 vCPU-minutes."]}}